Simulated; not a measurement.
{"formula": "HfGe2O6", "space_group": "C2/c", "property": "Raman spectrum", "method": {"name": "harmonic modes at Γ, from force constants, Born charges and Raman tensors by perturbation theory in r²SCAN, with Placzek's formula for a powder's areas at 532 nm and 300 K, off resonance", "program": "The DFT code, with our own scripts for the modes, their symmetries and their areas", "known_error": "In our tests on 40 insulators, half of 110 measured Raman lines were met within 1.4%, and nine in ten within 7%; the line of largest area was the one that is measured strongest in 8 of 10 crystals (whose spectra we took from memory), and no efficiency was set against a measured one."}, "notes": ["Strongest means of largest area. Widths aren't calculated, and a narrow line may stand taller.", "Only a few kinds of bond are examined in naming a mode's motion, so it may also stretch others.", "The values leave out spin–orbit coupling.", "The remaining notes are on the crystal's structure and ground state.", "The gap in r²SCAN is typically 20 to 30% too narrow, by our tests."], "caution": "Some of these results are doubtful; see the notes after them.", "values": {"lines_allowed_by_symmetry": 27, "strongest_line_cm-1": 392, "strongest_line_percent_of_area": 20, "strongest_line_efficiency_1e-9_per_cm_per_sr": 76, "total_efficiency_1e-9_per_cm_per_sr": 370, "lines": [{"frequency_cm-1": 62, "symmetry": "Bg", "area_percent_of_strongest": 14, "kinetic_energy_and_motion": "Ge 56%, O 35%"}, {"frequency_cm-1": 83, "symmetry": "Ag", "area_percent_of_strongest": 13, "kinetic_energy_and_motion": "O 73%, Ge 27%"}, {"frequency_cm-1": 104, "symmetry": "Ag", "area_percent_of_strongest": 13, "kinetic_energy_and_motion": "O 49%, Ge 47%"}, {"frequency_cm-1": 107, "symmetry": "Bg", "area_percent_of_strongest": 17, "kinetic_energy_and_motion": "Hf 74%, O 18%"}, {"frequency_cm-1": 124, "symmetry": "Ag", "area_percent_of_strongest": 39, "kinetic_energy_and_motion": "Hf 65%, Ge 27%"}, {"frequency_cm-1": 153, "symmetry": "Ag", "area_percent_of_strongest": 25, "kinetic_energy_and_motion": "Ge 50%, O 40%"}, {"frequency_cm-1": 153, "symmetry": "Bg", "area_percent_of_strongest": 9, "kinetic_energy_and_motion": "Hf 75%, Ge 17%"}, {"frequency_cm-1": 208, "symmetry": "Bg", "area_percent_of_strongest": 1, "kinetic_energy_and_motion": "O 62%, Ge 34%"}, {"frequency_cm-1": 229, "symmetry": "Bg", "area_percent_of_strongest": 4, "kinetic_energy_and_motion": "O 64%, Ge 29%"}, {"frequency_cm-1": 248, "symmetry": "Bg", "area_percent_of_strongest": 6, "kinetic_energy_and_motion": "O 84%"}, {"frequency_cm-1": 286, "symmetry": "Ag", "area_percent_of_strongest": 3, "kinetic_energy_and_motion": "O 77%, Ge 19%"}, {"frequency_cm-1": 291, "symmetry": "Bg", "area_percent_of_strongest": 16, "kinetic_energy_and_motion": "O 79%"}, {"frequency_cm-1": 291, "symmetry": "Ag", "area_percent_of_strongest": 29, "kinetic_energy_and_motion": "O 56%, Ge 38%"}, {"frequency_cm-1": 315, "symmetry": "Ag", "area_percent_of_strongest": 15, "kinetic_energy_and_motion": "O 89%"}, {"frequency_cm-1": 345, "symmetry": "Bg", "area_percent_of_strongest": "<1", "kinetic_energy_and_motion": "O 62%, Ge 25%"}, {"frequency_cm-1": 392, "symmetry": "Ag", "area_percent_of_strongest": 100, "kinetic_energy_and_motion": "O 68%, Ge 25%"}, {"frequency_cm-1": 421, "symmetry": "Bg", "area_percent_of_strongest": 3, "kinetic_energy_and_motion": "O 69%, Ge 24%"}, {"frequency_cm-1": 487, "symmetry": "Ag", "area_percent_of_strongest": 21, "kinetic_energy_and_motion": "O 95%"}, {"frequency_cm-1": 497, "symmetry": "Bg", "area_percent_of_strongest": 7, "kinetic_energy_and_motion": "O 93%"}, {"frequency_cm-1": 530, "symmetry": "Bg", "area_percent_of_strongest": 6, "kinetic_energy_and_motion": "Ge 52%, O 48%"}, {"frequency_cm-1": 532, "symmetry": "Ag", "area_percent_of_strongest": 73, "kinetic_energy_and_motion": "O 73%, Ge 27%"}, {"frequency_cm-1": 728, "symmetry": "Bg", "area_percent_of_strongest": 11, "kinetic_energy_and_motion": "O 91%; stretches Ge–O"}, {"frequency_cm-1": 760, "symmetry": "Ag", "area_percent_of_strongest": 23, "kinetic_energy_and_motion": "O 90%; stretches Ge–O"}, {"frequency_cm-1": 823, "symmetry": "Bg", "area_percent_of_strongest": 21, "kinetic_energy_and_motion": "O 90%; stretches Ge–O"}, {"frequency_cm-1": 884, "symmetry": "Ag", "area_percent_of_strongest": 3, "kinetic_energy_and_motion": "O 89%; stretches Ge–O"}, {"frequency_cm-1": 922, "symmetry": "Ag", "area_percent_of_strongest": 17, "kinetic_energy_and_motion": "O 94%; stretches Ge–O"}, {"frequency_cm-1": 979, "symmetry": "Bg", "area_percent_of_strongest": "<1", "kinetic_energy_and_motion": "O 96%; stretches Ge–O"}], "optical_modes_by_where_symmetry_allows_them": {"Raman": "13Ag + 14Bg", "infrared": "12Au + 12Bu"}, "mean_electronic_permittivity": 3.19}, "structure": {"cell": {"a": 10.187, "b": 9.296, "c": 5.649, "beta": 109.46}, "sites": [["Hf", "4e", 0, 0.107, 0.25], ["Ge", "8f", 0.2012, 0.417, 0.2505], ["O", "8f", 0.1147, 0.0627, 0.6298], ["O", "8f", 0.134, 0.4913, 0.953], ["O", "8f", 0.1456, 0.2405, 0.2303]], "relaxed_in": "r²SCAN", "starting_structure": "a calculated one from the Alexandria database"}, "ground_state": {"method": "r²SCAN", "program": "dft", "energy_above_hull_meV_per_atom": 63, "magnetic_order": "none"}, "notes_on_the_results": {"notes": ["The line at 532 cm⁻¹ is 73% as strong as the strongest, so the calculation's error could make them change places.", "In the vibration at 392 cm⁻¹, with the largest move of an atom taken as 0.1 Å, the first-order changes of length include 0.00 to +0.04 Å for Ge–O (1.73 to 1.78 Å long, and changing most at 1.73) and −0.03 to +0.06 Å for Hf–O (1.97 to 2.20 Å long, and changing most at 1.97).", "For the three strongest lines, the sites with at least 15% of the kinetic energy are: O3 (55%) and Ge (25%) in the Ag line at 392 cm⁻¹; O2 (65%) and Ge (27%) in the Ag line at 532 cm⁻¹; Hf (65%) and Ge (27%) in the Ag line at 124 cm⁻¹. An element's sites are numbered in the structure's order.", "In its harmonic spectrum, by frozen waves, a mode at Γ or on the zone's boundary is too soft, beside the calculation's noise, to be sure of its frequency or that it's real."]}, "run_times": {"this_property": ["r²SCAN DFPT Γ-point phonons, permittivity and Born charges with their ground state (18 atoms, 36 k-points, further k-points of its own for the field's response): 46 s on 16 vCPUs (AMD EPYC).", "r²SCAN DFPT Raman tensors and χ⁽²⁾ with their ground state (18 atoms, 3×3×3 k-mesh, 4×4×4 k-mesh for the density and further k-points of its own for the field's response): 2.2 min on 16 vCPUs (AMD EPYC).", "Together these used 47 vCPU-minutes."]}}